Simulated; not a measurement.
{"formula": "V2Pd8Au", "space_group": "C2/m", "property": "relaxed structure and formation energy", "method": {"name": "r²SCAN", "program": "dft", "known_error": "On magnetic metals in our tests, it missed measured formation enthalpies by 0.08 eV per atom and volumes by 2% on average. Its competing phases and elements may have used any of our builds. Put on one zero, their energies agreed within 0.13 meV per atom in nine of ten, but about one magnetic run in fifty ended in another state."}, "notes": ["A learned potential took the relaxation's first steps, and DFT finished it. No distortion of lower symmetry was looked for, except any that an order of spins or orbitals brings, so the crystal may be unstable against one.", "The values with spin–orbit coupling rest on a further run, with no atom moved and the spins started along c. All the others leave it out.", "The hull is built from a list of measured and predicted phases of these elements, in the same method. Most of those were relaxed by a learned potential and then loosely by DFT, which in a few left the potential's cell as it was.", "In our tests the cohesive energies of 22 transition metals missed by 0.4 eV per atom on average, and a compound carries its elements' errors in proportion.", "The states at the Fermi level are averaged over about 0.1 eV.", "A label such as Pd1 counts that element's sites, in the structure's order.", "The formation energy is relative to bcc V, fcc Pd (ferromagnetic in r²SCAN, unlike the real metal; the moments lower that metal by about 10 meV per Pd atom) and fcc Au.", "Our list of phases has no other structure of this formula, so none was compared.", "r²SCAN can give a metal moments that are too large, or that the real one lacks, and can choose the wrong order."], "caution": "Some of these results are doubtful; see the notes after them.", "structure": {"cell": {"a": 13.977, "b": 3.933, "c": 6.199, "beta": 105.75}, "sites": [["V", "4i", 0.2746, 0, 0.3545], ["Pd", "4i", 0.0992, 0, 0.4623], ["Pd", "4i", 0.1832, 0, 0.914], ["Pd", "4i", 0.3545, 0, 0.7958], ["Pd", "4i", 0.4514, 0, 0.2756], ["Au", "2a", 0, 0, 0]], "relaxed_in": "r²SCAN", "before_relaxation": {"source": "a calculated one from the Alexandria database", "space_group": "C2/m", "cell": {"a": 14.057, "b": 3.923, "c": 6.341, "beta": 106.71}, "sites": [["V", "4i", 0.278, 0, 0.3409], ["Pd", "4i", 0.1032, 0, 0.4653], ["Pd", "4i", 0.1832, 0, 0.9135], ["Pd", "4i", 0.3508, 0, 0.7886], ["Pd", "4i", 0.4527, 0, 0.2757], ["Au", "2a", 0, 0, 0]]}}, "values": {"formation_energy_eV_per_atom": -0.22, "energy_above_hull_meV_per_atom": 16, "cohesive_energy_eV_per_atom": 4.36, "band_gap_eV": 0.0, "states_at_fermi_level_per_eV_per_atom": 0.72, "unenhanced_sommerfeld_coefficient_mJ_per_K2_per_mol_of_atoms": 1.7, "density_g_per_cm3": 11.65, "volume_Å3_per_atom": 14.91, "magnetic_order": "antiferromagnetic", "kind_of_order_is_decided_in_this_method": false, "net_moment_μB_per_formula_unit": 0.0, "formation_energy_with_spin_orbit_eV_per_atom": -0.221, "band_gap_with_spin_orbit_eV": 0.0, "states_at_fermi_level_with_spin_orbit_per_eV_per_atom": 0.73, "dimensions_of_bonding": 3, "is_polar": false, "nearest_neighbours_Å": {"V–Pd": 2.65, "Pd–Au": 2.75}, "neighbours": {"V": "10 Pd at 2.65 to 2.74 Å and 2 V at 2.88 Å [cuboctahedron]", "Pd1": "3 V (2 at 2.68 and 1 at 2.71 Å), 8 Pd at 2.72 to 2.94 Å and 1 Au at 2.82 Å [cuboctahedron]", "Pd2": "3 V (1 at 2.68 and 2 at 2.74 Å), 8 Pd at 2.69 to 2.81 Å and 1 Au at 2.75 Å [cuboctahedron]", "Pd3": "3 V at 2.66 Å, 7 Pd at 2.69 to 2.91 Å and 2 Au at 2.87 Å [cuboctahedron]", "Pd4": "1 V at 2.65 Å, 9 Pd at 2.74 to 2.91 Å and 2 Au at 2.81 Å [cuboctahedron]", "Au": "12 Pd at 2.75 to 2.87 Å [cuboctahedron]"}, "shortest_distances_of_other_pairs_Å": {"V–Au": 3.87, "Au–Au": 3.93}, "lowest_mixture_of_other_formulas": [{"formula": "VPd3", "space_group": "I4/mmm", "share_of_atoms": 0.455, "formation_energy_eV_per_atom": -0.278, "structure_is_from": "the Materials Project"}, {"formula": "VPd6Au", "space_group": "P4/mmm", "share_of_atoms": 0.364, "formation_energy_eV_per_atom": -0.204, "structure_is_from": "Alexandria"}, {"formula": "VPd5Au2", "space_group": "I4/mmm", "share_of_atoms": 0.182, "formation_energy_eV_per_atom": -0.201, "structure_is_by_analogy": true}], "energy_above_that_mixture_meV_per_atom": 16}, "notes_on_the_results": {"notes": ["The magnetic order is undecided, since the lowest states are too close to rank with confidence."]}, "run_times": {"relaxation_and_ground_state": ["The learned potential PET-OMat, first guess at the structure, which DFT may not use (11 atoms): 7 s on 4 vCPUs (Intel Xeon).", "r²SCAN single point (11 atoms, 72 k-points, spin-polarised): 26 s on 4 vCPUs (Intel Xeon).", "r²SCAN single point, 22 runs: from 9 s (11 atoms, 336 k-points, light settings) to 6.0 min (44 atoms, 160 k-points, spin-polarised) on 16 vCPUs (Intel Xeon), summing to 25 min.", "r²SCAN relaxation, 3 runs (spin-polarised): from 32 s (11 atoms, 240 k-points, 5 steps) to 4.7 min (44 atoms, 72 k-points, 4 steps) on 16 vCPUs (Intel Xeon), summing to 8.3 min.", "r²SCAN single point with band energies (22 atoms, 320 k-points, bands at 236 k-points, spin-polarised): 3.6 min on 16 vCPUs (Intel Xeon).", "r²SCAN single point with density of states (22 atoms, 80 k-points, 640-point k-mesh for the density of states, spin-polarised): 84 s on 16 vCPUs (Intel Xeon).", "r²SCAN+SOC single point with density of states (22 atoms, 80 k-points, 640-point k-mesh for the density of states): 5.2 min on 16 vCPUs (Intel Xeon).", "Together these used 12 vCPU-hours."]}}